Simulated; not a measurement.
{"formula": "Ba2Zn(P3O9)2(O2)5", "space_group": "C2/c", "property": "magnetic ground state among collinear orders", "method": {"name": "r²SCAN", "program": "dft", "known_error": "On insulators without a U in our tests, it told rightly whether a magnet has a net moment or is an antiferromagnet in 124 of 135, missed measured ordered moments by 0.4 μB on average, and gave an order to 9 of 22 that really have none. Its competing phases and elements may have used any of our builds. Put on one zero, their energies agreed within 0.13 meV per atom in nine of ten, but about one magnetic run in fifty ended in another state."}, "notes": ["The moments are spins alone, and a site's is that within a sphere whose radius is about 0.4 of its atom's shortest bond.", "A label such as O1 counts that element's sites, in the structure's order.", "Where the moments lie on non-metals, the gap in r²SCAN can be far narrower than a hybrid functional's."], "caution": "Some of these results are doubtful; see the notes after them.", "structure": {"cell": {"a": 26.755, "b": 7.441, "c": 13.56, "beta": 102.61}, "sites": [["Ba", "8f", 0.2103, 0.1573, 0.2702], ["Zn", "4e", 0, 0.4099, 0.25], ["P", "8f", 0.1096, 0.4175, 0.374], ["P", "8f", 0.1703, 0.3631, 0.0419], ["P", "8f", 0.1842, 0.3405, 0.8353], ["O", "8f", 0.0382, 0.1774, 0.1658], ["O", "8f", 0.0291, 0.1607, 0.0753], ["O", "8f", 0.0515, 0.439, 0.3582], ["O", "8f", 0.064, 0.2609, 0.613], ["O", "8f", 0.0459, 0.4087, 0.6153], ["O", "8f", 0.1316, 0.4788, 0.4866], ["O", "8f", 0.1269, 0.4264, 0.8076], ["O", "8f", 0.1283, 0.2399, 0.3508], ["O", "8f", 0.1418, 0.2352, 0.0929], ["O", "8f", 0.1844, 0.2636, 0.9455], ["O", "8f", 0.1863, 0.1908, 0.7644], ["O", "8f", 0.2164, 0.449, 0.1053], ["O", "8f", 0.2223, 0.489, 0.8402], ["O", "8f", 0.2287, 0.2203, 0.4965]], "relaxed_in": "r²SCAN", "starting_structure": "a calculated one from the Alexandria database"}, "values": {"magnetic_order": "ferromagnetic", "kind_of_order_is_decided_in_this_method": true, "net_moment_μB_per_formula_unit": 10.0, "magnetisation_T": 0.18, "site_moments_μB": {"O1": 0.52, "O2": 0.61, "O4": 0.59, "O5": 0.55, "O14": 0.57}, "list_of_orders": [{"order": "spins opposed in all of the O2–O4 pairs at 2.73 Å, all of the O1–O1 pairs at 3.55 Å and all of the O14–O4 pairs at 4.41 Å", "energy_meV_per_magnetic_atom": -21}, {"order": "spins opposed in all of the O2–O4 pairs at 2.73 Å, all of the O1–O1 pairs at 3.55 Å and none of the O14–O4 pairs at 4.41 Å", "energy_meV_per_magnetic_atom": -21}, {"order": "spins opposed in all of the O2–O4 pairs at 2.73 Å, half of the O1–O1 pairs at 3.55 Å and 1/4 of the O14–O4 pairs at 4.41 Å", "energy_meV_per_magnetic_atom": -21}, {"order": "parallel spins", "energy_meV_per_magnetic_atom": 0}]}, "ground_state": {"method": "r²SCAN", "program": "dft", "energy_above_hull_meV_per_atom": 89}, "notes_on_the_results": {"notes": ["By their coarse meshes of k-points, the list's energies can be several meV off.", "The crystal's relaxation moved far from the starting structure.", "This is the lowest state found from 32 collinear starts. The list's distances and energies, per magnetic atom, are from rougher runs with fewer k-points, on one structure from earlier in the search, far from the final one. With the two compared states relaxed and with the full k-points, the best other state lies 5.9 meV per magnetic atom higher. The list leaves out further states, from −21 up. The atoms that count as magnetic here are 36% of the O."]}}